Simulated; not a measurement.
{"formula": "V3O5F", "space_group": "P2/m", "property": "magnetic ground state among collinear orders", "method": {"name": "r²SCAN+U (U = 1 eV on V)", "program": "dft", "known_error": "On oxides and halides with a U in our tests, it told rightly whether a magnet has a net moment or is an antiferromagnet in 158 of 184, missed measured ordered moments by 0.3 μB on average, and gave an order to 10 of 11 that really have none. Its competing phases and elements may have used any of our builds. Put on one zero, their energies agreed within 0.13 meV per atom in nine of ten, but about one magnetic run in fifty ended in another state."}, "notes": ["The moments are spins alone, and a site's is that within a sphere whose radius is about 0.4 of its atom's shortest bond.", "A label such as V1 counts that element's sites, in the structure's order.", "In our tests on oxides, the gap in r²SCAN with a U missed measured ones by 0.5 eV on average, and was about as often too wide as too narrow."], "caution": "Some of these results are doubtful; see the notes after them.", "structure": {"cell": {"a": 4.54, "b": 2.977, "c": 13.651, "beta": 92.82}, "sites": [["V", "1a", 0, 0, 0], ["V", "1h", 0.5, 0.5, 0.5], ["V", "2m", 0.0229, 0, 0.6576], ["V", "2n", 0.4668, 0.5, 0.8437], ["O", "2m", 0.2946, 0, 0.4308], ["O", "2m", 0.2982, 0, 0.7656], ["O", "2m", 0.3001, 0, 0.1059], ["O", "2n", 0.2006, 0.5, 0.6003], ["O", "2n", 0.2072, 0.5, 0.9339], ["F", "2n", 0.1932, 0.5, 0.2691]], "relaxed_in": "r²SCAN+U (U = 1 eV on V)", "starting_structure": "a calculated one from the Alexandria database"}, "values": {"magnetic_order": "ferromagnetic", "kind_of_order_is_decided_in_this_method": true, "net_moment_μB_per_formula_unit": 4.0, "magnetisation_T": 0.51, "site_moments_μB": {"V1": 1.41, "V2": 1.35, "V3": 1.0, "V4": 0.89, "O1": -0.11, "O2": -0.06, "O3": -0.05, "O4": -0.05, "O5": -0.09}, "list_of_orders": [{"order": "parallel spins", "energy_meV_per_magnetic_atom": 0}, {"order": "spins opposed in none of the V1–V1 pairs at 2.98 Å, none of the V1–V4 pairs at 3.42 Å, none of the V2–V3 pairs at 3.46 Å and all of the V3–V4 pairs at 3.50 Å", "energy_meV_per_magnetic_atom": 9.6}, {"order": "spins opposed in none of the V1–V1 pairs at 2.98 Å, none of the V1–V4 pairs at 3.42 Å, half of the V2–V3 pairs at 3.46 Å and none of the V3–V4 pairs at 3.50 Å", "energy_meV_per_magnetic_atom": 27}, {"order": "spins opposed in all of the V1–V1 pairs at 2.98 Å, half of the V1–V4 pairs at 3.42 Å, half of the V2–V3 pairs at 3.46 Å and half of the V3–V4 pairs at 3.50 Å", "energy_meV_per_magnetic_atom": 51}]}, "ground_state": {"method": "r²SCAN+U", "program": "dft", "energy_above_hull_meV_per_atom": 0}, "notes_on_the_results": {"notes": ["By their coarse meshes of k-points, the list's energies can be several meV off.", "This is the lowest state found from 35 collinear starts. The list's distances and energies, per V, are from rougher runs with fewer k-points, on the structure relaxed from parallel spins. With the two compared states relaxed and with the full k-points, the best other state lies 9.3 meV per V higher. The list leaves out further states, from +29 up.", "The electrons with a U may settle in several states, and this is the lowest that a search found in this cell."]}}